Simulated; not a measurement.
{"material": "amorphous Ti₀.₉Zr₀.₁O₂ on 4H-SiC", "family": "amorphous insulators on GaN and silicon carbide", "design": {"channel": "4H-SiC", "host": "Ti", "guest": "Zr", "share": 0.1, "nitrogen": 0}, "what": "one periodic stack of amorphous Ti₀.₉Zr₀.₁O₂ and 4H-SiC(0001), with two interfaces", "formula": "Ti29Zr3C120H24O76Si120", "method": "Quenched from the melt with the learned potential PET-MAD, and partly relaxed in r²SCAN with the channel's inner planes held. The barriers use this stack's line-up, HSE06 edges for the channel, and dielectric-dependent PBE0 edges for the vibrating glass. The channel is two mirrored halves, whose backs are capped with hydrogen and face each other across a gap.", "check_against_measurements": {"summary": "Barriers for holes were compared with 18 photoemission values from three groups, mostly of simple oxides on GaN. A change of insulator within one group's values was 0.63 eV off, against 1.03 eV for predicting no change, but among the metal oxides alone it was hardly better than predicting no change. Barriers for electrons failed the same check (1.6 eV off, no better than no change), and oxynitrides, the interface's own dipole and the other properties are unchecked.", "properties": {"barrier for holes": {"bar": "missed, with an error in a change of 0.63 eV, where 0.5 was allowed and predicting no change gives 1.03", "least_change_taken_as_resolved": "0.65 eV"}}, "failed": {"barrier for electrons": "an error in a change of 1.63 eV, against a bar of 0.50 and 1.60 for predicting no change"}}, "caveats": ["The hybrid's gaps of these glasses can miss those of real films by about 2 eV either way. Silica's is 9.9 eV against a measured 8.9 (Afanas'ev and Stesmans, 2000), and MgO's barriers on GaN are 2.3 eV for holes and 0.1 for electrons, against a measured 1.2 and 2.8 (Supardan and colleagues, 2019)."], "caution": "Some of these results are doubtful; see the notes after them.", "quench_ps": 13.8, "barriers_ev": {"electrons": -0.556, "holes": 2.254}, "r2scan_gap_at_one_k_point_ev": 1.359, "largest_force_left_ev_angstrom": 0.081, "structure_from_learned_potential": {"lattice_angstrom": [[9.228, 5.328, 0.0], [-9.228, 5.328, 0.0], [0.0, 0.0, 44.092]], "sites_fractional": [["Si", 0.9986, 0.5046, 0.6213], ["Si", 0.1626, 0.8353, 0.6208], ["Si", 0.999, 0.9996, 0.6211], ["Si", 0.1648, 0.3365, 0.6205], ["Si", 0.3303, 0.67, 0.6207], ["Si", 0.3337, 0.1724, 0.6236], ["Si", 0.4978, 0.5082, 0.6235], ["Si", 0.6667, 0.8345, 0.6234], ["Si", 0.4995, 0.0064, 0.6218], ["Si", 0.6681, 0.3374, 0.6214], ["Si", 0.8295, 0.6678, 0.6205], ["Si", 0.8314, 0.1681, 0.622], ["C", 0.165, 0.6697, 0.6065], ["C", 0.3312, 0.0041, 0.608], ["C", 0.1664, 0.169, 0.6078], ["C", 0.3323, 0.5035, 0.6069], ["C", 0.5004, 0.8373, 0.6085], ["C", 0.5, 0.3392, 0.609], ["C", 0.6642, 0.6689, 0.6073], ["C", 0.8321, 0.0015, 0.6081], ["C", 0.6666, 0.1704, 0.6067], ["C", 0.8324, 0.5028, 0.6066], ["C", 0.9966, 0.8332, 0.6063], ["C", 0.9975, 0.3358, 0.6076], ["Si", 0.1663, 0.667, 0.5642], ["Si", 0.333, 0.0011, 0.5649], ["Si", 0.1669, 0.1669, 0.5648], ["Si", 0.3336, 0.5007, 0.5644], ["Si", 0.5005, 0.8341, 0.5651], ["Si", 0.4999, 0.3345, 0.5653], ["Si", 0.6659, 0.6669, 0.5647], ["Si", 0.8327, 0.9999, 0.565], ["Si", 0.6667, 0.1674, 0.5645], ["Si", 0.8331, 0.5003, 0.5642], ["Si", 0.9992, 0.833, 0.5641], ["Si", 0.9993, 0.3337, 0.5646], ["C", 0.1667, 0.5, 0.5503], ["C", 0.3333, 0.8333, 0.5503], ["C", 0.1667, 1.0, 0.5503], ["C", 0.3333, 0.3333, 0.5503], ["C", 0.5, 0.6667, 0.5503], ["C", 0.5, 0.1667, 0.5503], ["C", 0.6667, 0.5, 0.5503], ["C", 0.8333, 0.8333, 0.5503], ["C", 0.6667, 1.0, 0.5503], ["C", 0.8333, 0.3333, 0.5503], ["C", 0.0, 0.6667, 0.5503], ["C", 0.0, 0.1667, 0.5503], ["Si", 0.1667, 0.5, 0.5073], ["Si", 0.3333, 0.8333, 0.5073], ["Si", 0.1667, 1.0, 0.5073], ["Si", 0.3333, 0.3333, 0.5073], ["Si", 0.5, 0.6667, 0.5073], ["Si", 0.5, 0.1667, 0.5073], ["Si", 0.6667, 0.5, 0.5073], ["Si", 0.8333, 0.8333, 0.5073], ["Si", 0.6667, 1.0, 0.5073], ["Si", 0.8333, 0.3333, 0.5073], ["Si", 0.0, 0.6667, 0.5073], ["Si", 0.0, 0.1667, 0.5073], ["C", 0.1667, 0.6667, 0.493], ["C", 0.3333, 0.0, 0.493], ["C", 0.1667, 0.1667, 0.493], ["C", 0.3333, 0.5, 0.493], ["C", 0.5, 0.8333, 0.493], ["C", 0.5, 0.3333, 0.493], ["C", 0.6667, 0.6667, 0.493], ["C", 0.8333, 0.0, 0.493], ["C", 0.6667, 0.1667, 0.493], ["C", 0.8333, 0.5, 0.493], ["C", 0.0, 0.8333, 0.493], ["C", 0.0, 0.3333, 0.493], ["Si", 0.1667, 0.6667, 0.4502], ["Si", 0.3333, 0.0, 0.4502], ["Si", 0.1667, 0.1667, 0.4502], ["Si", 0.3333, 0.5, 0.4502], ["Si", 0.5, 0.8333, 0.4502], ["Si", 0.5, 0.3333, 0.4502], ["Si", 0.6667, 0.6667, 0.4502], ["Si", 0.8333, 0.0, 0.4502], ["Si", 0.6667, 0.1667, 0.4502], ["Si", 0.8333, 0.5, 0.4502], ["Si", 0.0, 0.8333, 0.4502], ["Si", 0.0, 0.3333, 0.4502], ["C", 1.0, 0.5, 0.4361], ["C", 0.1667, 0.8333, 0.4361], ["C", 0.0, 0.0, 0.4361], ["C", 0.1667, 0.3333, 0.4361], ["C", 0.3333, 0.6667, 0.4361], ["C", 0.3333, 0.1667, 0.4361], ["C", 0.5, 0.5, 0.4361], ["C", 0.6667, 0.8333, 0.4361], ["C", 0.5, 1.0, 0.4361], ["C", 0.6667, 0.3333, 0.4361], ["C", 0.8333, 0.6667, 0.4361], ["C", 0.8333, 0.1667, 0.4361], ["Si", 1.0, 0.5, 0.3931], ["Si", 0.1667, 0.8333, 0.3931], ["Si", 0.0, 0.0, 0.3931], ["Si", 0.1667, 0.3333, 0.3931], ["Si", 0.3333, 0.6667, 0.3931], ["Si", 0.3333, 0.1667, 0.3931], ["Si", 0.5, 0.5, 0.3931], ["Si", 0.6667, 0.8333, 0.3931], ["Si", 0.5, 1.0, 0.3931], ["Si", 0.6667, 0.3333, 0.3931], ["Si", 0.8333, 0.6667, 0.3931], ["Si", 0.8333, 0.1667, 0.3931], ["C", 0.1667, 0.6667, 0.3788], ["C", 0.3333, 0.0, 0.3788], ["C", 0.1667, 0.1667, 0.3788], ["C", 0.3333, 0.5, 0.3788], ["C", 0.5, 0.8333, 0.3788], ["C", 0.5, 0.3333, 0.3788], ["C", 0.6667, 0.6667, 0.3788], ["C", 0.8333, 0.0, 0.3788], ["C", 0.6667, 0.1667, 0.3788], ["C", 0.8333, 0.5, 0.3788], ["C", 0.0, 0.8333, 0.3788], ["C", 0.0, 0.3333, 0.3788], ["H", 0.1667, 0.6667, 0.3545], ["H", 0.3333, 0.0, 0.3545], ["H", 0.1667, 0.1667, 0.3545], ["H", 0.3333, 0.5, 0.3545], ["H", 0.5, 0.8333, 0.3545], ["H", 0.5, 0.3333, 0.3545], ["H", 0.6667, 0.6667, 0.3545], ["H", 0.8333, 0.0, 0.3545], ["H", 0.6667, 0.1667, 0.3545], ["H", 0.8333, 0.5, 0.3545], ["H", 0.0, 0.8333, 0.3545], ["H", 0.0, 0.3333, 0.3545], ["Si", 0.0034, 0.501, 0.0001], ["Si", 0.1709, 0.8365, 0.0011], ["Si", 0.0012, 0.0019, 0.0008], ["Si", 0.1631, 0.3334, 0.9994], ["Si", 0.3348, 0.6682, 0.9996], ["Si", 0.3363, 0.1709, 0.0011], ["Si", 0.5049, 0.5026, 0.9995], ["Si", 0.6673, 0.8321, 0.9996], ["Si", 0.5025, 0.0046, 0.9992], ["Si", 0.6662, 0.3332, 0.9994], ["Si", 0.8342, 0.6689, 0.0002], ["Si", 0.8317, 0.1697, 0.9995], ["C", 0.1682, 0.6683, 0.0147], ["C", 0.336, 0.0033, 0.0147], ["C", 0.1678, 0.1691, 0.0142], ["C", 0.3346, 0.5, 0.0129], ["C", 0.502, 0.8361, 0.0133], ["C", 0.5023, 0.3366, 0.0147], ["C", 0.6678, 0.6681, 0.0149], ["C", 0.8327, 0.0017, 0.0134], ["C", 0.6671, 0.1683, 0.0145], ["C", 0.8347, 0.5011, 0.0132], ["C", 0.002, 0.8348, 0.0142], ["C", 0.9985, 0.3332, 0.0148], ["Si", 0.1669, 0.6668, 0.0571], ["Si", 0.3341, 0.0006, 0.0572], ["Si", 0.1669, 0.1673, 0.0571], ["Si", 0.3336, 0.4998, 0.0564], ["Si", 0.5004, 0.834, 0.0565], ["Si", 0.5006, 0.3341, 0.0572], ["Si", 0.6665, 0.6667, 0.0572], ["Si", 0.8328, 0.0004, 0.0567], ["Si", 0.6668, 0.167, 0.057], ["Si", 0.8334, 0.4999, 0.0566], ["Si", 0.0002, 0.8334, 0.0571], ["Si", 0.9994, 0.3331, 0.0571], ["C", 0.1667, 0.5, 0.0713], ["C", 0.3333, 0.8333, 0.0713], ["C", 0.1667, 1.0, 0.0713], ["C", 0.3333, 0.3333, 0.0713], ["C", 0.5, 0.6667, 0.0713], ["C", 0.5, 0.1667, 0.0713], ["C", 0.6667, 0.5, 0.0713], ["C", 0.8333, 0.8333, 0.0713], ["C", 0.6667, 1.0, 0.0713], ["C", 0.8333, 0.3333, 0.0713], ["C", 0.0, 0.6667, 0.0713], ["C", 0.0, 0.1667, 0.0713], ["Si", 0.1667, 0.5, 0.1142], ["Si", 0.3333, 0.8333, 0.1142], ["Si", 0.1667, 1.0, 0.1142], ["Si", 0.3333, 0.3333, 0.1142], ["Si", 0.5, 0.6667, 0.1142], ["Si", 0.5, 0.1667, 0.1142], ["Si", 0.6667, 0.5, 0.1142], ["Si", 0.8333, 0.8333, 0.1142], ["Si", 0.6667, 1.0, 0.1142], ["Si", 0.8333, 0.3333, 0.1142], ["Si", 0.0, 0.6667, 0.1142], ["Si", 0.0, 0.1667, 0.1142], ["C", 0.1667, 0.6667, 0.1285], ["C", 0.3333, 0.0, 0.1285], ["C", 0.1667, 0.1667, 0.1285], ["C", 0.3333, 0.5, 0.1285], ["C", 0.5, 0.8333, 0.1285], ["C", 0.5, 0.3333, 0.1285], ["C", 0.6667, 0.6667, 0.1285], ["C", 0.8333, 0.0, 0.1285], ["C", 0.6667, 0.1667, 0.1285], ["C", 0.8333, 0.5, 0.1285], ["C", 0.0, 0.8333, 0.1285], ["C", 0.0, 0.3333, 0.1285], ["Si", 0.1667, 0.6667, 0.1713], ["Si", 0.3333, 0.0, 0.1713], ["Si", 0.1667, 0.1667, 0.1713], ["Si", 0.3333, 0.5, 0.1713], ["Si", 0.5, 0.8333, 0.1713], ["Si", 0.5, 0.3333, 0.1713], ["Si", 0.6667, 0.6667, 0.1713], ["Si", 0.8333, 0.0, 0.1713], ["Si", 0.6667, 0.1667, 0.1713], ["Si", 0.8333, 0.5, 0.1713], ["Si", 0.0, 0.8333, 0.1713], ["Si", 0.0, 0.3333, 0.1713], ["C", 1.0, 0.5, 0.1855], ["C", 0.1667, 0.8333, 0.1855], ["C", 0.0, 0.0, 0.1855], ["C", 0.1667, 0.3333, 0.1855], ["C", 0.3333, 0.6667, 0.1855], ["C", 0.3333, 0.1667, 0.1855], ["C", 0.5, 0.5, 0.1855], ["C", 0.6667, 0.8333, 0.1855], ["C", 0.5, 1.0, 0.1855], ["C", 0.6667, 0.3333, 0.1855], ["C", 0.8333, 0.6667, 0.1855], ["C", 0.8333, 0.1667, 0.1855], ["Si", 1.0, 0.5, 0.2284], ["Si", 0.1667, 0.8333, 0.2284], ["Si", 0.0, 0.0, 0.2284], ["Si", 0.1667, 0.3333, 0.2284], ["Si", 0.3333, 0.6667, 0.2284], ["Si", 0.3333, 0.1667, 0.2284], ["Si", 0.5, 0.5, 0.2284], ["Si", 0.6667, 0.8333, 0.2284], ["Si", 0.5, 1.0, 0.2284], ["Si", 0.6667, 0.3333, 0.2284], ["Si", 0.8333, 0.6667, 0.2284], ["Si", 0.8333, 0.1667, 0.2284], ["C", 0.1667, 0.6667, 0.2427], ["C", 0.3333, 0.0, 0.2427], ["C", 0.1667, 0.1667, 0.2427], ["C", 0.3333, 0.5, 0.2427], ["C", 0.5, 0.8333, 0.2427], ["C", 0.5, 0.3333, 0.2427], ["C", 0.6667, 0.6667, 0.2427], ["C", 0.8333, 0.0, 0.2427], ["C", 0.6667, 0.1667, 0.2427], ["C", 0.8333, 0.5, 0.2427], ["C", 0.0, 0.8333, 0.2427], ["C", 0.0, 0.3333, 0.2427], ["H", 0.1667, 0.6667, 0.267], ["H", 0.3333, 0.0, 0.267], ["H", 0.1667, 0.1667, 0.267], ["H", 0.3333, 0.5, 0.267], ["H", 0.5, 0.8333, 0.267], ["H", 0.5, 0.3333, 0.267], ["H", 0.6667, 0.6667, 0.267], ["H", 0.8333, 0.0, 0.267], ["H", 0.6667, 0.1667, 0.267], ["H", 0.8333, 0.5, 0.267], ["H", 0.0, 0.8333, 0.267], ["H", 0.0, 0.3333, 0.267], ["O", 0.7977, 0.3581, 0.7116], ["Ti", 0.4771, 0.5086, 0.8772], ["Ti", 0.8631, 0.5202, 0.8964], ["O", 0.6524, 0.322, 0.9627], ["O", 0.0245, 0.8613, 0.7592], ["O", 0.6707, 0.821, 0.6602], ["O", 0.0521, 0.2639, 0.8539], ["O", 0.2057, 0.052, 0.8111], ["Ti", 0.7057, 0.3991, 0.7438], ["Zr", 0.1833, 0.6692, 0.9342], ["O", 0.3705, 0.1055, 0.8655], ["O", 0.8565, 0.8448, 0.911], ["O", 0.6865, 0.3452, 0.6587], ["O", 0.9794, 0.5041, 0.8633], ["Zr", 0.4296, 0.963, 0.873], ["Ti", 0.5194, 0.3557, 0.9344], ["O", 0.3284, 0.5297, 0.8672], ["Ti", 0.6824, 0.7063, 0.6914], ["O", 0.0038, 0.1338, 0.7948], ["O", 0.691, 0.6978, 0.7827], ["O", 0.1694, 0.3474, 0.6574], ["Ti", 0.5635, 0.7556, 0.764], ["O", 0.4913, 0.1822, 0.8081], ["O", 0.3184, 0.3401, 0.8084], ["Ti", 0.4213, 0.9077, 0.7364], ["O", 0.607, 0.6799, 0.898], ["O", 0.6678, 0.8129, 0.9622], ["O", 0.4002, 0.3728, 0.907], ["O", 0.3426, 0.188, 0.6607], ["O", 0.9999, 0.0022, 0.964], ["Ti", 0.1298, 0.449, 0.8649], ["O", 0.8274, 0.3308, 0.9147], ["Ti", 0.8332, 0.518, 0.6853], ["O", 0.1816, 0.0258, 0.9154], ["O", 0.6457, 0.2297, 0.7652], ["O", 0.1916, 0.5415, 0.7057], ["O", 0.8556, 0.943, 0.8496], ["Ti", 0.3179, 0.0156, 0.9375], ["O", 0.0052, 0.9842, 0.6574], ["O", 0.4894, 0.2298, 0.7229], ["O", 0.824, 0.1808, 0.9618], ["O", 0.3224, 0.8643, 0.9136], ["Ti", 0.0283, 0.8761, 0.687], ["Ti", 0.661, 0.1602, 0.9311], ["O", 0.3278, 0.6693, 0.963], ["Ti", 0.1662, 0.6745, 0.6861], ["O", 0.3119, 0.661, 0.6578], ["Ti", 0.1772, 0.2674, 0.7796], ["Ti", 0.4395, 0.2098, 0.7658], ["O", 0.619, 0.6497, 0.8414], ["O", 0.5063, 0.0205, 0.9621], ["O", 0.6174, 0.0405, 0.8997], ["O", 0.8221, 0.1645, 0.6591], ["Ti", 0.5256, 0.5151, 0.8087], ["O", 0.489, 0.5308, 0.6605], ["Ti", 0.2989, 0.4863, 0.682], ["Ti", 0.3235, 0.2038, 0.7018], ["O", 0.1354, 0.3235, 0.9629], ["Ti", 0.9992, 0.321, 0.9356], ["O", 0.5528, 0.4146, 0.774], ["Ti", 0.871, 0.7119, 0.7778], ["Ti", 0.9157, 0.1158, 0.8309], ["O", 0.861, 0.6588, 0.8665], ["Ti", 0.0111, 0.0185, 0.9239], ["O", 0.8181, 0.6588, 0.6581], ["O", 0.5773, 0.7146, 0.724], ["O", 0.3451, 0.176, 0.9639], ["O", 0.4996, 0.3946, 0.8453], ["O", 0.2924, 0.8386, 0.7076], ["O", 0.9993, 0.6746, 0.7026], ["O", 0.1652, 0.0244, 0.7074], ["O", 0.3712, 0.7302, 0.7552], ["O", 0.491, 0.1721, 0.9185], ["O", 0.9969, 0.6539, 0.9175], ["Ti", 0.3662, 0.1978, 0.8328], ["O", 0.1487, 0.826, 0.6577], ["O", 0.0211, 0.5005, 0.9632], ["O", 0.3221, 0.3698, 0.7082], ["O", 0.2662, 0.1989, 0.754], ["O", 0.5909, 0.0136, 0.7177], ["O", 0.8553, 0.8301, 0.7062], ["O", 0.7781, 0.1624, 0.8203], ["O", 0.1632, 0.5462, 0.8265], ["Ti", 0.0742, 0.6709, 0.8361], ["O", 0.1824, 0.7367, 0.7947], ["O", 0.5275, 0.5062, 0.962], ["O", 0.1283, 0.4805, 0.9093], ["O", 0.8498, 0.5405, 0.766], ["O", 0.5101, 0.0299, 0.6581], ["O", 0.4331, 0.6167, 0.7956], ["O", 0.16, 0.4258, 0.7698], ["O", 0.215, 0.7971, 0.8574], ["O", 0.1881, 0.8451, 0.9637], ["O", 0.7024, 0.5343, 0.7104], ["Ti", 0.2498, 0.6007, 0.7875], ["O", 0.8264, 0.6771, 0.9633], ["Zr", 0.6716, 0.1621, 0.6855], ["Ti", 0.7049, 0.699, 0.9374], ["Ti", 0.7721, 0.764, 0.8682], ["O", 0.3525, 0.9936, 0.7649], ["O", 0.6836, 0.4934, 0.914], ["O", 0.6131, 0.9403, 0.775], ["O", 0.9783, 0.7584, 0.8124], ["Ti", 0.6085, 0.0801, 0.801], ["Ti", 0.1662, 0.9022, 0.7865], ["O", 0.9957, 0.52, 0.6584], ["O", 0.9901, 0.1722, 0.9137], ["O", 0.5041, 0.9594, 0.8317]]}, "structure_after_r2scan": {"lattice_angstrom": [[9.228, 5.328, 0.0], [-9.228, 5.328, 0.0], [0.0, 0.0, 44.092]], "sites_fractional": [["Si", 0.9999, 0.5017, 0.6208], ["Si", 0.1642, 0.8325, 0.6207], ["Si", 0.0005, 0.9973, 0.6213], ["Si", 0.1652, 0.3334, 0.6203], ["Si", 0.3309, 0.6666, 0.6207], ["Si", 0.3346, 0.1694, 0.6231], ["Si", 0.498, 0.5043, 0.6231], ["Si", 0.6678, 0.8316, 0.6233], ["Si", 0.4998, 0.0035, 0.6217], ["Si", 0.669, 0.3346, 0.6212], ["Si", 0.83, 0.6649, 0.6203], ["Si", 0.8318, 0.1652, 0.6218], ["C", 0.1662, 0.6675, 0.6065], ["C", 0.3319, 0.0014, 0.608], ["C", 0.167, 0.1666, 0.6078], ["C", 0.3326, 0.5006, 0.6068], ["C", 0.5009, 0.8346, 0.6088], ["C", 0.501, 0.3366, 0.609], ["C", 0.6647, 0.6663, 0.6073], ["C", 0.8333, 0.9992, 0.6083], ["C", 0.6669, 0.1677, 0.6068], ["C", 0.8333, 0.5005, 0.6067], ["C", 0.9976, 0.8309, 0.6065], ["C", 0.9982, 0.3331, 0.6076], ["Si", 0.1665, 0.6667, 0.5641], ["Si", 0.333, 0.0005, 0.5648], ["Si", 0.1669, 0.1664, 0.5647], ["Si", 0.3336, 0.5001, 0.5643], ["Si", 0.5006, 0.8336, 0.5651], ["Si", 0.5001, 0.3341, 0.5652], ["Si", 0.6659, 0.6664, 0.5646], ["Si", 0.833, 0.9995, 0.565], ["Si", 0.6667, 0.1669, 0.5644], ["Si", 0.8332, 0.5, 0.5641], ["Si", 0.9993, 0.8326, 0.5641], ["Si", 0.9993, 0.3331, 0.5645], ["C", 0.1667, 0.5, 0.5503], ["C", 0.3333, 0.8333, 0.5503], ["C", 0.1667, 1.0, 0.5503], ["C", 0.3333, 0.3333, 0.5503], ["C", 0.5, 0.6667, 0.5503], ["C", 0.5, 0.1667, 0.5503], ["C", 0.6667, 0.5, 0.5503], ["C", 0.8333, 0.8333, 0.5503], ["C", 0.6667, 1.0, 0.5503], ["C", 0.8333, 0.3333, 0.5503], ["C", 0.0, 0.6667, 0.5503], ["C", 0.0, 0.1667, 0.5503], ["Si", 0.1667, 0.5, 0.5073], ["Si", 0.3333, 0.8333, 0.5073], ["Si", 0.1667, 1.0, 0.5073], ["Si", 0.3333, 0.3333, 0.5073], ["Si", 0.5, 0.6667, 0.5073], ["Si", 0.5, 0.1667, 0.5073], ["Si", 0.6667, 0.5, 0.5073], ["Si", 0.8333, 0.8333, 0.5073], ["Si", 0.6667, 1.0, 0.5073], ["Si", 0.8333, 0.3333, 0.5073], ["Si", 0.0, 0.6667, 0.5073], ["Si", 0.0, 0.1667, 0.5073], ["C", 0.1667, 0.6667, 0.493], ["C", 0.3333, 0.0, 0.493], ["C", 0.1667, 0.1667, 0.493], ["C", 0.3333, 0.5, 0.493], ["C", 0.5, 0.8333, 0.493], ["C", 0.5, 0.3333, 0.493], ["C", 0.6667, 0.6667, 0.493], ["C", 0.8333, 0.0, 0.493], ["C", 0.6667, 0.1667, 0.493], ["C", 0.8333, 0.5, 0.493], ["C", 0.0, 0.8333, 0.493], ["C", 0.0, 0.3333, 0.493], ["Si", 0.1667, 0.6667, 0.4502], ["Si", 0.3333, 0.0, 0.4502], ["Si", 0.1667, 0.1667, 0.4502], ["Si", 0.3333, 0.5, 0.4502], ["Si", 0.5, 0.8333, 0.4502], ["Si", 0.5, 0.3333, 0.4502], ["Si", 0.6667, 0.6667, 0.4502], ["Si", 0.8333, 0.0, 0.4502], ["Si", 0.6667, 0.1667, 0.4502], ["Si", 0.8333, 0.5, 0.4502], ["Si", 0.0, 0.8333, 0.4502], ["Si", 0.0, 0.3333, 0.4502], ["C", 1.0, 0.5, 0.4361], ["C", 0.1667, 0.8333, 0.4361], ["C", 0.0, 0.0, 0.4361], ["C", 0.1667, 0.3333, 0.4361], ["C", 0.3333, 0.6667, 0.4361], ["C", 0.3333, 0.1667, 0.4361], ["C", 0.5, 0.5, 0.4361], ["C", 0.6667, 0.8333, 0.4361], ["C", 0.5, 1.0, 0.4361], ["C", 0.6667, 0.3333, 0.4361], ["C", 0.8333, 0.6667, 0.4361], ["C", 0.8333, 0.1667, 0.4361], ["Si", 1.0, 0.5, 0.3931], ["Si", 0.1667, 0.8333, 0.3931], ["Si", 0.0, 0.0, 0.3931], ["Si", 0.1667, 0.3333, 0.3931], ["Si", 0.3333, 0.6667, 0.3931], ["Si", 0.3333, 0.1667, 0.3931], ["Si", 0.5, 0.5, 0.3931], ["Si", 0.6667, 0.8333, 0.3931], ["Si", 0.5, 1.0, 0.3931], ["Si", 0.6667, 0.3333, 0.3931], ["Si", 0.8333, 0.6667, 0.3931], ["Si", 0.8333, 0.1667, 0.3931], ["C", 0.1667, 0.6667, 0.3788], ["C", 0.3333, 0.0, 0.3788], ["C", 0.1667, 0.1667, 0.3788], ["C", 0.3333, 0.5, 0.3788], ["C", 0.5, 0.8333, 0.3788], ["C", 0.5, 0.3333, 0.3788], ["C", 0.6667, 0.6667, 0.3788], ["C", 0.8333, 0.0, 0.3788], ["C", 0.6667, 0.1667, 0.3788], ["C", 0.8333, 0.5, 0.3788], ["C", 0.0, 0.8333, 0.3788], ["C", 0.0, 0.3333, 0.3788], ["H", 0.1667, 0.6667, 0.3545], ["H", 0.3333, 0.0, 0.3545], ["H", 0.1667, 0.1667, 0.3545], ["H", 0.3333, 0.5, 0.3545], ["H", 0.5, 0.8333, 0.3545], ["H", 0.5, 0.3333, 0.3545], ["H", 0.6667, 0.6667, 0.3545], ["H", 0.8333, 0.0, 0.3545], ["H", 0.6667, 0.1667, 0.3545], ["H", 0.8333, 0.5, 0.3545], ["H", 0.0, 0.8333, 0.3545], ["H", 0.0, 0.3333, 0.3545], ["Si", 0.0024, 0.4984, 1.0], ["Si", 0.17, 0.8339, 0.0007], ["Si", 0.0005, 0.9992, 0.0007], ["Si", 0.1624, 0.3309, 0.9997], ["Si", 0.3336, 0.6655, 0.9995], ["Si", 0.3351, 0.1675, 0.0008], ["Si", 0.5037, 0.4996, 0.9997], ["Si", 0.666, 0.8293, 0.9998], ["Si", 0.5018, 0.0015, 0.9995], ["Si", 0.6658, 0.3303, 0.9999], ["Si", 0.8333, 0.6663, 0.0002], ["Si", 0.8311, 0.1668, 1.0], ["C", 0.1675, 0.6662, 0.0144], ["C", 0.335, 0.0005, 0.0145], ["C", 0.1671, 0.1665, 0.014], ["C", 0.334, 0.4979, 0.0128], ["C", 0.5009, 0.8331, 0.0132], ["C", 0.5011, 0.3336, 0.0145], ["C", 0.667, 0.6656, 0.0149], ["C", 0.8323, 0.9991, 0.0133], ["C", 0.6666, 0.1656, 0.0147], ["C", 0.8342, 0.4991, 0.0132], ["C", 0.0014, 0.8326, 0.014], ["C", 0.998, 0.3313, 0.0148], ["Si", 0.1667, 0.6665, 0.057], ["Si", 0.3338, 0.0001, 0.0571], ["Si", 0.1668, 0.1668, 0.057], ["Si", 0.3334, 0.4994, 0.0565], ["Si", 0.5002, 0.8334, 0.0566], ["Si", 0.5002, 0.3335, 0.0572], ["Si", 0.6664, 0.6662, 0.0573], ["Si", 0.8327, 0.9998, 0.0568], ["Si", 0.6666, 0.1664, 0.0571], ["Si", 0.8334, 0.4997, 0.0566], ["Si", 0.0002, 0.8329, 0.057], ["Si", 0.9993, 0.3328, 0.0572], ["C", 0.1667, 0.5, 0.0713], ["C", 0.3333, 0.8333, 0.0713], ["C", 0.1667, 1.0, 0.0713], ["C", 0.3333, 0.3333, 0.0713], ["C", 0.5, 0.6667, 0.0713], ["C", 0.5, 0.1667, 0.0713], ["C", 0.6667, 0.5, 0.0713], ["C", 0.8333, 0.8333, 0.0713], ["C", 0.6667, 1.0, 0.0713], ["C", 0.8333, 0.3333, 0.0713], ["C", 0.0, 0.6667, 0.0713], ["C", 0.0, 0.1667, 0.0713], ["Si", 0.1667, 0.5, 0.1142], ["Si", 0.3333, 0.8333, 0.1142], ["Si", 0.1667, 1.0, 0.1142], ["Si", 0.3333, 0.3333, 0.1142], ["Si", 0.5, 0.6667, 0.1142], ["Si", 0.5, 0.1667, 0.1142], ["Si", 0.6667, 0.5, 0.1142], ["Si", 0.8333, 0.8333, 0.1142], ["Si", 0.6667, 1.0, 0.1142], ["Si", 0.8333, 0.3333, 0.1142], ["Si", 0.0, 0.6667, 0.1142], ["Si", 0.0, 0.1667, 0.1142], ["C", 0.1667, 0.6667, 0.1285], ["C", 0.3333, 0.0, 0.1285], ["C", 0.1667, 0.1667, 0.1285], ["C", 0.3333, 0.5, 0.1285], ["C", 0.5, 0.8333, 0.1285], ["C", 0.5, 0.3333, 0.1285], ["C", 0.6667, 0.6667, 0.1285], ["C", 0.8333, 0.0, 0.1285], ["C", 0.6667, 0.1667, 0.1285], ["C", 0.8333, 0.5, 0.1285], ["C", 0.0, 0.8333, 0.1285], ["C", 0.0, 0.3333, 0.1285], ["Si", 0.1667, 0.6667, 0.1713], ["Si", 0.3333, 0.0, 0.1713], ["Si", 0.1667, 0.1667, 0.1713], ["Si", 0.3333, 0.5, 0.1713], ["Si", 0.5, 0.8333, 0.1713], ["Si", 0.5, 0.3333, 0.1713], ["Si", 0.6667, 0.6667, 0.1713], ["Si", 0.8333, 0.0, 0.1713], ["Si", 0.6667, 0.1667, 0.1713], ["Si", 0.8333, 0.5, 0.1713], ["Si", 0.0, 0.8333, 0.1713], ["Si", 0.0, 0.3333, 0.1713], ["C", 1.0, 0.5, 0.1855], ["C", 0.1667, 0.8333, 0.1855], ["C", 0.0, 0.0, 0.1855], ["C", 0.1667, 0.3333, 0.1855], ["C", 0.3333, 0.6667, 0.1855], ["C", 0.3333, 0.1667, 0.1855], ["C", 0.5, 0.5, 0.1855], ["C", 0.6667, 0.8333, 0.1855], ["C", 0.5, 1.0, 0.1855], ["C", 0.6667, 0.3333, 0.1855], ["C", 0.8333, 0.6667, 0.1855], ["C", 0.8333, 0.1667, 0.1855], ["Si", 1.0, 0.5, 0.2284], ["Si", 0.1667, 0.8333, 0.2284], ["Si", 0.0, 0.0, 0.2284], ["Si", 0.1667, 0.3333, 0.2284], ["Si", 0.3333, 0.6667, 0.2284], ["Si", 0.3333, 0.1667, 0.2284], ["Si", 0.5, 0.5, 0.2284], ["Si", 0.6667, 0.8333, 0.2284], ["Si", 0.5, 1.0, 0.2284], ["Si", 0.6667, 0.3333, 0.2284], ["Si", 0.8333, 0.6667, 0.2284], ["Si", 0.8333, 0.1667, 0.2284], ["C", 0.1667, 0.6667, 0.2427], ["C", 0.3333, 0.0, 0.2427], ["C", 0.1667, 0.1667, 0.2427], ["C", 0.3333, 0.5, 0.2427], ["C", 0.5, 0.8333, 0.2427], ["C", 0.5, 0.3333, 0.2427], ["C", 0.6667, 0.6667, 0.2427], ["C", 0.8333, 0.0, 0.2427], ["C", 0.6667, 0.1667, 0.2427], ["C", 0.8333, 0.5, 0.2427], ["C", 0.0, 0.8333, 0.2427], ["C", 0.0, 0.3333, 0.2427], ["H", 0.1667, 0.6667, 0.267], ["H", 0.3333, 0.0, 0.267], ["H", 0.1667, 0.1667, 0.267], ["H", 0.3333, 0.5, 0.267], ["H", 0.5, 0.8333, 0.267], ["H", 0.5, 0.3333, 0.267], ["H", 0.6667, 0.6667, 0.267], ["H", 0.8333, 0.0, 0.267], ["H", 0.6667, 0.1667, 0.267], ["H", 0.8333, 0.5, 0.267], ["H", 0.0, 0.8333, 0.267], ["H", 0.0, 0.3333, 0.267], ["O", 0.8114, 0.3536, 0.7108], ["Ti", 0.4722, 0.4844, 0.878], ["Ti", 0.8589, 0.5065, 0.8956], ["O", 0.6528, 0.3163, 0.9631], ["O", 0.0329, 0.8456, 0.7605], ["O", 0.6735, 0.8154, 0.6604], ["O", 0.0468, 0.2425, 0.8542], ["O", 0.2176, 0.0203, 0.8129], ["Ti", 0.7196, 0.3934, 0.7419], ["Zr", 0.1803, 0.6615, 0.9342], ["O", 0.3856, 0.0795, 0.8656], ["O", 0.8474, 0.8341, 0.9111], ["O", 0.6895, 0.3415, 0.6587], ["O", 0.9802, 0.4917, 0.8617], ["Zr", 0.4399, 0.9342, 0.873], ["Ti", 0.5204, 0.3469, 0.9357], ["O", 0.3217, 0.5011, 0.8664], ["Ti", 0.6891, 0.6993, 0.69], ["O", 0.0149, 0.1027, 0.7953], ["O", 0.6987, 0.6807, 0.7839], ["O", 0.1704, 0.3409, 0.6575], ["Ti", 0.5683, 0.7302, 0.7637], ["O", 0.5041, 0.1643, 0.8083], ["O", 0.3209, 0.3107, 0.8096], ["Ti", 0.434, 0.8873, 0.7363], ["O", 0.5954, 0.661, 0.8986], ["O", 0.6643, 0.8085, 0.9623], ["O", 0.3934, 0.3527, 0.9078], ["O", 0.3447, 0.1816, 0.6604], ["O", 0.9991, 0.9967, 0.9637], ["Ti", 0.1252, 0.4277, 0.865], ["O", 0.8248, 0.3194, 0.9146], ["Ti", 0.8404, 0.5111, 0.6841], ["O", 0.1778, 0.0167, 0.9146], ["O", 0.6548, 0.2171, 0.7633], ["O", 0.1932, 0.5306, 0.7056], ["O", 0.8492, 0.9237, 0.8489], ["Ti", 0.3184, 0.01, 0.9365], ["O", 0.0089, 0.9804, 0.6578], ["O", 0.5022, 0.2202, 0.7211], ["O", 0.8236, 0.1752, 0.9621], ["O", 0.3211, 0.8563, 0.9135], ["Ti", 0.0331, 0.8696, 0.6863], ["Ti", 0.6606, 0.1502, 0.9322], ["O", 0.3252, 0.6641, 0.9627], ["Ti", 0.1719, 0.6662, 0.6859], ["O", 0.3125, 0.6528, 0.6579], ["Ti", 0.1856, 0.2394, 0.7796], ["Ti", 0.4607, 0.1965, 0.7651], ["O", 0.6083, 0.6298, 0.8418], ["O", 0.5061, 0.0146, 0.9623], ["O", 0.6189, 0.0243, 0.9015], ["O", 0.8208, 0.1603, 0.6589], ["Ti", 0.5267, 0.4918, 0.8101], ["O", 0.4895, 0.5235, 0.6605], ["Ti", 0.301, 0.4738, 0.6822], ["Ti", 0.3302, 0.1918, 0.7014], ["O", 0.1352, 0.32, 0.963], ["Ti", 0.999, 0.3126, 0.936], ["O", 0.5585, 0.3972, 0.7752], ["Ti", 0.8806, 0.697, 0.7796], ["Ti", 0.9194, 0.0957, 0.8298], ["O", 0.8403, 0.638, 0.8677], ["Ti", 0.0071, 0.007, 0.9237], ["O", 0.8186, 0.6533, 0.6582], ["O", 0.581, 0.6959, 0.724], ["O", 0.3444, 0.17, 0.9635], ["O", 0.5034, 0.3723, 0.8466], ["O", 0.2998, 0.826, 0.7084], ["O", 0.0043, 0.6684, 0.7021], ["O", 0.1728, 0.0123, 0.7076], ["O", 0.3747, 0.7026, 0.7541], ["O", 0.4948, 0.1667, 0.919], ["O", 0.9936, 0.6431, 0.9159], ["Ti", 0.3765, 0.173, 0.8334], ["O", 0.152, 0.8207, 0.6578], ["O", 0.0191, 0.4959, 0.9629], ["O", 0.3203, 0.3529, 0.7085], ["O", 0.2798, 0.1754, 0.7547], ["O", 0.5988, 0.9988, 0.7166], ["O", 0.8588, 0.8207, 0.706], ["O", 0.7887, 0.1462, 0.8166], ["O", 0.1595, 0.5128, 0.8241], ["Ti", 0.0919, 0.6481, 0.8339], ["O", 0.1938, 0.7149, 0.7929], ["O", 0.5268, 0.5022, 0.962], ["O", 0.1257, 0.4699, 0.909], ["O", 0.8609, 0.5296, 0.7656], ["O", 0.5094, 0.025, 0.6582], ["O", 0.4328, 0.5872, 0.7944], ["O", 0.1659, 0.3944, 0.7682], ["O", 0.2353, 0.7634, 0.8568], ["O", 0.1873, 0.8404, 0.9631], ["O", 0.7079, 0.5221, 0.7108], ["Ti", 0.2527, 0.5713, 0.7851], ["O", 0.8243, 0.6718, 0.9631], ["Zr", 0.6702, 0.1535, 0.6854], ["Ti", 0.6986, 0.6913, 0.9383], ["Ti", 0.76, 0.7472, 0.8692], ["O", 0.3716, 0.9768, 0.7655], ["O", 0.6794, 0.4797, 0.9142], ["O", 0.6145, 0.916, 0.7731], ["O", 0.9888, 0.7332, 0.8136], ["Ti", 0.6133, 0.057, 0.7997], ["Ti", 0.1825, 0.8837, 0.7854], ["O", 0.9985, 0.5147, 0.6581], ["O", 0.9893, 0.163, 0.914], ["O", 0.5192, 0.9396, 0.831]]}, "definitions": "The barrier for holes is the channel's valence edge less the insulator's, and that for electrons is the insulator's conduction edge less the channel's. By our own rule, the glass's valence edge passes over one filled level for every 20 anions, which in oxides usually puts it 0.2 to 0.7 eV under the highest, and with nitrogen can put it further. Its conduction edge passes over up to as many empty levels that are spread over fewer than ten atoms.", "notes_on_the_results": {"known_limit": "Against 12 measured cases on GaN and SiC, ten of this method's conduction edges were within about 0.8 eV, as often high as low. MgO's was about 3 eV too low, and that of an oxide of Al and Ti 1.5 eV too high. So a change in the barrier for electrons between insulators was no better than predicting none. "}, "run_times": ["r²SCAN and HSE06 on the channel's crystal (8 atoms): 8 s on 16 vCPUs (Intel Xeon).", "melt, quench and vibrations of the glass with PET-MAD, 6 runs (102 atoms): 1,871 to 3,181 s each on 4 vCPUs (AMD EPYC).", "r²SCAN relaxation of the glass in the DFT code, 6 runs (102 atoms): 281 to 571 s each on 16 vCPUs (AMD EPYC, Intel Xeon).", "levels of the glass in the DFT code, once with HSE06 and twice with dielectric-dependent PBE0, 6 runs (102 atoms): 290 to 470 s each on 16 vCPUs (AMD EPYC, Intel Xeon).", "melt and quench of the insulator on the channel with PET-MAD, 10 runs (276 atoms): 709 to 1,585 s each on 16 vCPUs (AMD EPYC, Intel Xeon).", "r²SCAN relaxation of the stack in the DFT code, 10 runs (372 atoms): 201 to 613 s each on 16 vCPUs (AMD EPYC, Intel Xeon)."]}